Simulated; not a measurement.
{"step": "Ti(NH2)I* → Ti(NH2)* + I*", "face": "TiN(100)", "about": "Part of a network of reactions for the thermal atomic layer deposition of TiN on itself. The slab was cut from the crystal at rev-vdW-DF2's lattice (a = 4.230 Å), and is 6.4 Å thick, with its lowest 50% of atoms held and N and Ti outermost. In rev-vdW-DF2 it had the lowest surface energy of 6 endings with the film's own formula, of 6 low-index faces that aren't polar, each in its smallest cell. In rev-vdW-DF2's tests of this slab with Cl, CO and an adatom, a finer k-mesh than the energies' moved an energy of adsorption by up to 0.03 eV (1.4%), a wider cell (where the site was the same) by 0.010 eV (0.5%), and more held layers by 0.12 eV (6.2%), where the percentages are of those energies' mean size. Its low work function can bring the program's warning of density in the vacuum, but 7.5 Å more vacuum moved the energies of NH₃, NH₂ and Br by under 0.001 eV (0.1% of their binding). Vibrations are taken on a rigid slab, so by the reduced mass the stretch of a bond to one of its N, other than H's, can be a quarter or more too low.", "method": "Plane-wave PAW DFT in our DFT code. rev-vdW-DF2 made the structures and vibrations, from starts that learned potentials proposed, and r²SCAN+rVV10, optB88-vdW and RPBE are single points on those structures. optB88-vdW is close kin to rev-vdW-DF2, so their agreement shows little, and RPBE has no dispersion, so it binds large fragments too weakly. A star marks what is adsorbed. Each fragment is alone in its cell on a clean face, where a film that grows is crowded and rough. Energies are electronic, with no zero-point energy unless they say so. The slab is Ti48N48, with its lowest 48 atoms held, in a cell of 1.07 nm² by 22.5 Å, with a dipole correction. Its k-mesh is 2×2 shifted for structures and 3×3 for energies, which are extrapolated from a Gaussian smearing of 0.2 eV. Each energy had a search for lower electronic states. rev-vdW-DF2's also tested for a magnet, and the other methods have spin only where it found one. Wavenumbers are with the slab held still, so by the reduced mass the stretch of a bond to one of its atoms is too low, by up to about half where that atom is much the lighter. Reactants and products are each at their lowest found, and apart, from runs that aren't among those timed here. Atoms count as bonded within 1.22 times the sum of their covalent radii plus 0.1 Å, and hollows of different stacking aren't told apart.", "search": "The learned potential PET-MAD began 18 scans and 40 guesses with the bonds half made, and refined the lowest, which it also tried at 24 other places. Another learned potential climbed from 32 copies of the lowest tops. DFT tried 2 of the lowest paths, and a lower one may exist. Moves between sites and conformers are taken to be faster than the step. One calculator jumped between all these structures, which is the likely cause of any warning on its trajectory's energy.", "known_errors": ["Against 15 barriers of small molecules on Ru, Rh, Ir and NiAl, derived from measurements (three are those of functionals that match molecular beams, one of them RPBE), the mean absolute error was 0.41 eV (46% of the mean size) in rev-vdW-DF2, 0.50 (55%) in r²SCAN+rVV10, 0.35 (39%) in optB88-vdW and 0.16 (18%) in RPBE. On average rev-vdW-DF2 put the 7 from the gas 0.56 eV (77%) too low, the 5 splittings on the surface 0.29 eV (31%) too low and the 3 recombinations 0.28 eV (22%) too high. In rev-vdW-DF2, 29 differences between them of over 0.2 eV (0.87 on average) were 58% off, and 86% had the right sign. So rev-vdW-DF2 missed our pass mark (0.2 eV and 25%, with differences under 50% off and 85% right in sign). RPBE met it. Trends between faces are barely tested. No measured case had a halogen, a precursor or a large ligand, or was on Mo or a silicide.", "In all 26 whole reactions that were checked against tabulated enthalpies (of metal halides, carbonyls and RuO₄), all four methods put the way from the gaseous precursor to the film too far uphill, by a mean 1.6 to 1.9 eV a molecule (47% to 57% of the mean size). Their spread doesn't show this error, and how it's shared among the steps is unknown.", "A random 162 steps were searched again on PET-MAD alone, about three times as hard and from another seed. In rev-vdW-DF2 its top was over 0.1 eV lower (about 14% of a typical barrier) in 24, and that much higher in 11. Only 10 of the lower ones were converged saddles that lead to the products, and those were at most 0.5 eV lower.", "As a test of the program alone, VASP made r²SCAN+rVV10 single points on the same structures for 1099 steps of smaller fragments without spin. Its barriers differed from our DFT code's by a mean 0.004 eV (0.6% of their mean size), and by at most 0.03."], "outcome": "The top is a saddle that was converged on DFT's forces, with a negative curvature along its mode. DFT relaxations from its two sides gave the structures before and after it. Those could stop at 0.05 eV/Å, so either may be a shelf and no true minimum.", "top_above_the_reactants_eV": {"rev-vdW-DF2": 1.3, "r²SCAN+rVV10": 1.23, "optB88-vdW": 1.28, "RPBE": 1.31, "range": "0.08 eV, 6% of their mean size (0.07 eV without RPBE)"}, "reaction_energy_eV": {"rev-vdW-DF2": 1.42, "r²SCAN+rVV10": 1.31, "optB88-vdW": 1.39, "RPBE": 1.32, "range": "0.11 eV, 8% of their mean size (0.11 eV without RPBE)", "signs": "agree"}, "rates": {"about": "By transition-state theory, at kT/h over the highest in free energy of the top and the two sides, with no tunnelling, diffusion or count of equivalent paths. Where two fragments meet, a constant is per site, and is to be multiplied by both coverages. The adsorbate's atoms vibrate harmonically on a rigid slab, with imaginary modes and those under 50 cm⁻¹ raised to that, which understates the entropy of what is loosely bound.", "°C": [200, 300, 400], "forward": {"rev-vdW-DF2_zero_point_change_to_the_top_eV": -0.02, "rev-vdW-DF2_prefactor_over_the_top_at_300_°C_per_s": "3.8e+12", "log10_rate_constant_per_s": {"rev-vdW-DF2": [-1.8, 0.9, 2.8], "r²SCAN+rVV10": [-0.6, 1.9, 3.5], "optB88-vdW": [-1.5, 1.2, 3.1], "RPBE": [-1.1, 1.3, 3.0], "range": [1.2, 1.0, 0.7], "range_without_RPBE": [1.2, 1.0, 0.7]}}, "backward": {"rev-vdW-DF2_zero_point_change_to_the_top_eV": -0.01, "rev-vdW-DF2_prefactor_over_the_top_at_300_°C_per_s": "2.4e+12", "log10_rate_constant_per_s": {"rev-vdW-DF2": [13.0, 13.1, 13.1], "r²SCAN+rVV10": [13.0, 13.1, 13.0], "optB88-vdW": [13.0, 13.1, 13.1], "RPBE": [12.6, 12.6, 12.5], "range": [0.4, 0.5, 0.6], "range_without_RPBE": [0.0, 0.0, 0.1]}}}, "in_rev-vdW-DF2": {"apart": {"Ti(NH2)I*": "Ti to 1 N and 4 Ti; I to 1 Ti; N to 1 Ti", "Ti(NH2)*": "Ti to 1 N and 4 Ti; N to 1 Ti", "I*": "I to 1 Ti"}, "along_the_path": {"before": {"eV_against_the_top_on_the_structures_mesh": -1.3, "parting_Ti1–I2_Å": 2.68, "bonded": "Ti to 1 N and 4 Ti; I to 1 Ti; N to 1 Ti"}, "top": {"eV_against_the_top_on_the_structures_mesh": 0.0, "parting_Ti1–I2_Å": 4.59, "bonded": "Ti to 1 N and 4 Ti; I to 1 Ti; N to 1 Ti"}, "after": {"eV_against_the_top_on_the_structures_mesh": -0.01, "parting_Ti1–I2_Å": 4.83, "bonded": "Ti to 1 N and 4 Ti; I to 1 Ti; N to 1 Ti"}}, "at_the_top": {"bonds_to_the_slab_Å": {"Ti1–N(s)": [1.87], "Ti1–Ti(s)": [2.86, 2.91, 2.95, 3.0], "I2–Ti(s)": [2.85], "N3–Ti(s)": [2.21]}, "own_bonds_Å": {"Ti1–N3": 1.99, "N3–H4": 1.03, "N3–H5": 1.03}, "bader_charge_e": -0.26, "bader_charges_e": {"Ti1": 0.96, "I2": -0.65, "N3": -1.3, "H4": 0.38, "H5": 0.35}, "work_function_eV": {"clean": 3.17, "with_it": 3.89}, "d_band_centre_of_the_bonded_atoms_when_clean_eV": 0.79, "moment_of_the_cell_μB": 0.42, "largest_move_of_a_slab_atom_Å": 0.15, "wavenumbers_cm-1": "38i 26 35 97 124 129 300 324 447 514 570 663 1430 3260 3399", "structure_Å": "Ti1 0.00 0.00 1.87; I2 4.29 -1.32 2.83; N3 0.44 -1.92 2.17; H4 1.39 -2.08 2.55; H5 -0.24 -2.53 2.65; Ti(s) -0.47 2.20 -0.12; Ti(s) 2.11 0.48 -0.08; Ti(s) -2.18 -0.38 -0.07; Ti(s) 0.40 -2.11 -0.03; N(s) -0.04 0.06 0.00; Ti(s) 4.53 -1.22 -0.01"}}, "notes": ["In rev-vdW-DF2, r²SCAN+rVV10, optB88-vdW the top lies below the reactants or the products, so the barrier is only the rise to the higher of those."], "run_times": ["a search for a fragment's poses with the learned potential PET-MAD (101 atoms): 578 s on 16 vCPUs (Intel Xeon).", "a search for a step's saddles with the learned potential PET-MAD (101 atoms): 1,866 s on 16 vCPUs (AMD EPYC).", "rev-vdW-DF2 search for a saddle and its ends in our DFT code, with the learned potential PET-MAD choosing the steps (101 atoms): 3,682 s on 16 vCPUs (AMD EPYC).", "rev-vdW-DF2 relaxation of a slab in our DFT code (96 atoms): 72 s on 16 vCPUs (Intel Xeon).", "rev-vdW-DF2 single point on a slab in our DFT code, with a search for lower electronic states, 2 runs (96 atoms): 50 to 317 s each on 16 vCPUs (AMD EPYC, Intel Xeon).", "r²SCAN+rVV10 single point on a slab in our DFT code, with a search for lower electronic states (96 atoms): 131 s on 16 vCPUs (AMD EPYC).", "optB88-vdW single point on a slab in our DFT code, with a search for lower electronic states (96 atoms): 105 s on 16 vCPUs (Intel Xeon).", "RPBE single point on a slab in our DFT code, with a search for lower electronic states (96 atoms): 47 s on 16 vCPUs (Intel Xeon).", "searches for saddles and their ends with a learned potential, and not DFT (101 atoms): 25 s on one shared H100.", "rev-vdW-DF2 single point on a slab in our DFT code, with a search for lower electronic states (101 atoms): 374 s on 32 vCPUs (Intel Xeon).", "r²SCAN+rVV10 single point on a slab in our DFT code, with a search for lower electronic states (101 atoms): 707 s on 32 vCPUs (AMD EPYC).", "optB88-vdW single point on a slab in our DFT code, with a search for lower electronic states (101 atoms): 250 s on 32 vCPUs (AMD EPYC).", "RPBE single point on a slab in our DFT code, with a search for lower electronic states (101 atoms): 845 s on 32 vCPUs (Intel Xeon).", "rev-vdW-DF2 force constants of an adsorbate by finite differences in our DFT code (101 atoms): 677 s on 16 vCPUs (AMD EPYC)."]}